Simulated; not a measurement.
{"formula": "LiMg2RuH7", "space_group": "P6_3/mmc", "property": "surface energy and band edges", "of": {"face": "(0 0 0 1)", "terminations": ["LiH, with 3 H at 1.64 Å beneath it as cut", "3 H, with Mg at 0.21 Å beneath it as cut"]}, "method": {"name": "r²SCAN on a slab, with HSE06 for the band edges that are marked so", "program": "dft", "known_error": "In our tests on ten faces, ionisation energies were on average 0.4 eV off in HSE06 and 0.8 in r²SCAN, and up to 1.1 and 1.7 too low (MgO), and seven faces' affinities 0.3 and 0.4 eV off on average, and up to 0.9 and 1.2; the surface energy is untested."}, "notes": ["The cut breaks 15.8 Li–H (2.12 Å) and 5.3 Mg–H (1.85 Å) bonds per nm², for the two new faces together.", "The slab's two sides differ, so its energy and stress are their means, and any pair of numbers is in the order of the terminations.", "The slab is bare and stoichiometric. A learned potential (PET-OMat) chose its cut and starting positions, from which r²SCAN relaxed it, with its middle held. A reconstruction may have been missed.", "The remaining notes are on the crystal's structure and ground state.", "The gap in r²SCAN is typically 20 to 30% too narrow, by our tests."], "structure": {"cell": {"a": 4.676, "c": 10.605}, "sites": [["Li", "2b", 0, 0, 0.25], ["Mg", "4f", "1/3", "2/3", 0.0755], ["Ru", "2a", 0, 0, 0], ["H", "2c", "1/3", "2/3", 0.25], ["H", "12k", 0.1658, 0.3316, 0.5951]], "relaxed_in": "r²SCAN", "starting_structure": "a measured one, of the deuterated compound, from the Crystallography Open Database", "slab": {"atoms": 44, "thickness_A": 21.2, "surface_cell": {"a": 4.68, "b": 4.68, "gamma": 120.0}}}, "values": {"mean_surface_energy_J_per_m2": 0.56, "ionisation_energy_eV": [4.89, 5.61], "electron_affinity_eV": [1.36, 2.08], "ionisation_energy_hse06_eV": [5.53, 6.27], "electron_affinity_hse06_eV": [0.98, 1.72], "mean_tensile_surface_stress_averaged_over_directions_N_per_m": 0.3, "outer_atoms_move_out_from_slab_middle_A": [{"Li": -0.1, "H": 0.09}, {"H": 0.05}]}, "ground_state": {"method": "r²SCAN", "program": "dft", "energy_above_hull_meV_per_atom": 0, "magnetic_order": "none"}, "notes_on_the_results": {"notes": ["Relaxing forms new Li–H bonds of 1.91 Å in place of severed ones."]}, "run_times": {"this_property": ["The learned potential PET-OMat, first guess at the structure, which DFT may not use (22 atoms): 10 s on 4 vCPUs (AMD EPYC).", "The learned potential PET-OMat, screening and relaxations of candidate slabs, 4 runs: from 2.3 min (at most 128 atoms, 1 face) to 12 min (at most 200 atoms, 5 faces) on 16 vCPUs, summing to 24 min.", "r²SCAN relaxation in a fixed cell, 6 runs (cell with vacuum): from 7 s (22 atoms, 16 k-points, 4 steps) to 46 s (110 atoms, 8 k-points, 7 steps) on 16 vCPUs, summing to 2.5 min.", "r²SCAN single point, 7 runs (cell with vacuum): from 12 s (66 atoms, 10 k-points) to 35 s (110 atoms, 10 k-points) on 16 vCPUs (AMD EPYC), summing to 2.4 min.", "r²SCAN single point, 7 runs: from 8 s (22 atoms, 75 k-points) to 28 s (66 atoms, 6 k-points, cell with vacuum) on 4 vCPUs (AMD EPYC), summing to 1.8 min.", "r²SCAN single point with band energies, 3 runs (cell with vacuum): from 30 s (44 atoms, 25 k-points, bands at 38 k-points) to 65 s (110 atoms, 10 k-points, bands at 18 k-points) on 16 vCPUs (AMD EPYC), summing to 2.1 min.", "r²SCAN single point with band energies, 2 runs (22 atoms, bands at 1 k-point): 6 s (32 k-points) and 6 s (50 k-points) on 4 vCPUs (AMD EPYC).", "HSE06 single point with band energies (22 atoms, 32 k-points, bands at 1 k-point): 10 s on 16 vCPUs (AMD EPYC).", "HSE06 single point, 3 runs (cell with vacuum): from 11 s (22 atoms, 9 k-points) to 72 s (66 atoms, 9 k-points) on 16 vCPUs (AMD EPYC), summing to 2.0 min.", "Together these used 9.0 vCPU-hours.", "These runs were for 3 cuts of its faces together."]}}